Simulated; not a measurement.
{"formula": "Ba3Ta2Se9", "space_group": "P2_1/c", "property": "a calculation that gave no result", "of": "relaxed structure and ground state", "method": {"name": "r²SCAN", "program": "ABINIT 10.8.3", "in_general": "The crystal is relaxed with density functional theory in ABINIT, a plane-wave PAW code, using r²SCAN, a meta-GGA functional, with spin. DFT starts from a learned potential's guess (PET-MAD or PET-OMat) where that lies near the starting structure, and from the starting structure too where the guess goes far. A few collinear magnetic orders are tried wherever a moment survives, and the relaxation keeps the starting symmetry unless such an order lowers it. All this is at 0 K, for perfectly ordered crystals, without zero-point energy, spin–orbit coupling, a Hubbard U or long-range dispersion forces. ABINIT's PAW files are the JTH set, which was made with PBE."}, "notes": ["Its times may leave out other runs that it had begun."], "structure": {"relaxed_in": null, "starting_structure": "a measured one from the Crystallography Open Database", "before_relaxation": {"space_group": "P2_1/c", "cell": {"a": 7.358, "b": 12.374, "c": 17.593, "beta": 97.36}, "sites": [["Ba", "4e", 0.2377, 0.0887, 0.084], ["Ba", "4e", 0.2449, 0.0703, 0.4203], ["Ba", "4e", 0.246, 0.7416, 0.7472], ["Ta", "4e", 0.2196, 0.0565, 0.8505], ["Ta", "4e", 0.2747, 0.0656, 0.6539], ["Se", "4e", 0.0017, 0.025, 0.2511], ["Se", "4e", 0.0022, 0.6521, 0.582], ["Se", "4e", 0.0106, 0.1902, 0.6153], ["Se", "4e", 0.2022, 0.5868, 0.0711], ["Se", "4e", 0.256, 0.2295, 0.7588], ["Se", "4e", 0.3127, 0.5838, 0.4398], ["Se", "4e", 0.4675, 0.2045, 0.8821], ["Se", "4e", 0.4916, 0.5177, 0.2596], ["Se", "4e", 0.4952, 0.1578, 0.585]]}}, "notes_on_the_results": {"notes": ["Our own script stopped ABINIT's run of band energies, because its log had been silent for 30 minutes. But ABINIT logs only the first k-point of such a run, so it was probably still working. That is listed as an error, though the stop was ours."]}, "run_times": {"this_calculation": ["The learned potential PET-MAD, first guess at the structure, which DFT may not use (56 atoms): 14 s on 4 vCPUs (AMD EPYC).", "ABINIT, r²SCAN single point, 3 runs (56 atoms): from 40 min to 56 min (both of those: 4 k-points, spin-polarised, light settings) on 16 vCPUs (AMD EPYC), summing to 2.5 h.", "The learned potential PET-OMat, finite-difference Hessian to precondition DFT's relaxation, 2 runs (56 atoms): 18 to 40 s each on 4 vCPUs (AMD EPYC).", "ABINIT, r²SCAN relaxation, 2 runs (56 atoms, 4 k-points): 2.1 h (5 steps) and 2.9 h (4 steps) on 16 vCPUs (AMD EPYC).", "ABINIT, r²SCAN single point with band energies, unfinished, 2 runs (56 atoms): 53 min (6 k-points) and 77 min (16 k-points) on 16 vCPUs (AMD EPYC).", "Together these used 154 vCPU-hours."]}}